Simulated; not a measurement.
{"formula": "Ga4SnS7", "space_group": "Pc", "property": "point defect", "of": {"defect": "N on S's site", "site": ["S", "2a", 0.2163, 0.2435, 0.9294]}, "method": {"name": "HSE06 supercell at one k-point, with the atoms held where r²SCAN left them after a search in PBEsol, and corrected for its size", "program": "VASP 6.6.1, with our DFT code for the band gap and the permittivities, and pydefect 0.10.1 for the correction", "known_error": "Only two deep acceptors' levels were checked, which were 0.06 and 0.13 eV deeper than measured; it binds localised holes less deeply than our study in r²SCAN, by up to 2 eV in the widest gaps."}, "notes": ["Charges from +1 to −1 were calculated, in a supercell of 48 atoms whose images lie 9.7 Å apart. There, at one mean-value k-point, away from Γ, VASP relaxed eleven defect structures with PBEsol, and then, with r²SCAN, the best at each charge that the defect held. A relaxation stops, often at its first step in the second functional, once it is predicted to gain under 4 meV more in the first or 8 meV in the second, and that gain is counted. One that runs out of steps may have up to 50 meV left. The size correction (after Kumagai and Oba) uses a static permittivity of 8 to 21 by axis. Of three sites it is on the one that is lowest at a charge of −1, by 0.33 and 0.69 eV in PBEsol. Its other charges were started only there, and on another site its levels may differ. Of the seven sites that S has, only three were calculated.", "VASP then ran HSE06 on three of the defect's structures and on the perfect cell, with the atoms held. Those are the states that were stable in r²SCAN or might become so, and the hybrid hasn't tested any other charge. The valence-band top is the perfect cell's highest level, moved by r²SCAN's step from its k-point to the true top, and the gap of 3.2 eV is HSE06's by our DFT code. These values leave out spin–orbit coupling, which hardly changes the ground state's gap.", "Only the nearest neighbours are listed, so longer bonds may be left out.", "The remaining notes are on the crystal's structure and ground state.", "The gap in r²SCAN is typically 20 to 30% too narrow, by our tests."], "caution": "Some of these results are doubtful; see the notes after them.", "values": {"host_band_gap_eV": 3.24, "stable_charges": [0, -1], "further_charges_may_be_stable": true, "transition_levels": [{"charges": "0/-1", "above_valence_band_eV": 0.55, "below_conduction_band_eV": 2.69}]}, "structure": {"cell": {"a": 7.31, "b": 6.42, "c": 12.515, "beta": 106.36}, "sites": [["Ga", "2a", 0, 0.0605, 0], ["Ga", "2a", 0.2491, 0.4251, 0.508], ["Ga", "2a", 0.3703, 0.2469, 0.2424], ["Ga", "2a", 0.5044, 0.0726, 0.0022], ["Sn", "2a", 0.8489, 0.3677, 0.1984], ["S", "2a", 0.0916, 0.0642, 0.1915], ["S", "2a", 0.2163, 0.2435, 0.9294], ["S", "2a", 0.3629, 0.4198, 0.6924], ["S", "2a", 0.4771, 0.2628, 0.4367], ["S", "2a", 0.6029, 0.0608, 0.1935], ["S", "2a", 0.7325, 0.2586, 0.9565], ["S", "2a", 0.9626, 0.2702, 0.4358]], "relaxed_in": "r²SCAN", "starting_structure": "a measured one from the Crystallography Open Database"}, "ground_state": {"method": "r²SCAN", "program": "our DFT code", "energy_above_hull_meV_per_atom": 0, "magnetic_order": "none"}, "notes_on_the_results": {"notes": ["As the Fermi level rises through the gap, the defect's charge goes from 0 to −1. (0/−1) lies 0.55 eV above the valence-band top and 2.69 eV below the conduction-band bottom. No positive state was found to be stable in the gap (but no starting structure put a second hole into the first one's distortion).", "Counting from the valence-band top, the study from r²SCAN's energies, in the same gap, has (0/−1) at 0.77 eV. That study's energy at a charge of 0 isn't plain r²SCAN's, whose self-interaction tends to spread a carrier. The trapped hole's energy is taken from its orbital, as calculated in the same structure without that carrier.", "At a charge of −1, it has 3 Ga at 1.90 Å, where S had 3 Ga at 2.33 Å, and lies 0.4 Å off the site. At a charge of 0, with one unpaired electron and 76% of the atoms' spin on one N, it has 3 Ga at 1.98 Å, where S had 3 Ga at 2.33 Å, and lies 0.5 Å off the site.", "With self-interaction taken out, the study in r²SCAN traps a hole 0.77 eV from the valence-band top, at a charge of 0. Methods can differ by half an eV or more on such a carrier, even on one structure.", "HSE06 often makes so wide a gap too narrow, by a few tenths of an eV or, in the widest, by over 2 eV, so levels may lie further from one edge or both than is given, and one just inside the true gap may be missed."]}, "run_times": {"this_property": ["Our DFT code, r²SCAN single point (24 atoms, 24 k-points): 23 s on 4 vCPUs (AMD EPYC).", "Our DFT code, HSE06 single point with band energies (24 atoms, 24 k-points, bands at 2 k-points): 3.1 min on 32 vCPUs (AMD EPYC).", "Our DFT code, r²SCAN single point with band energies (24 atoms, 36 k-points, bands at 4 k-points): 13 s on 16 vCPUs (AMD EPYC).", "Our DFT code, r²SCAN DFPT Γ-point phonons, permittivity and Born charges with their ground state (24 atoms, 36 k-points, further k-points of its own for the field's response): 2.8 min on 16 vCPUs (AMD EPYC).", "pydefect, finite-size charge corrections, 20 runs: 2 to 4 s each on 4 vCPUs, summing to 50 s.", "Its runs, timed or not, include those on the perfect crystal, and the semilocal search for the defect's structures."]}}